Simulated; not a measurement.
{"formula": "La4RuPt", "space_group": "C2/c", "property": "relaxed structure and formation energy", "method": {"name": "r²SCAN", "program": "our DFT code", "known_error": "On alloys and other crystals with few anions or none in our tests, it missed measured formation enthalpies by 0.05 eV per atom and volumes by 1.5% on average. Its competing phases and elements may have used any of our builds. Put on one zero, their energies agreed within 0.13 meV per atom in nine of ten, but about one magnetic run in fifty ended in another state."}, "notes": ["DFT took every step of the relaxation. No distortion of lower symmetry was looked for, except any that an order of spins or orbitals brings, so the crystal may be unstable against one.", "The values with spin–orbit coupling rest on a further run, with no atom moved. All the others leave it out. In our tests on six compounds, our DFT code and VASP differed by 0.01 eV per atom on average in the coupling's effect on the formation energy.", "The hull is built from a list of measured and predicted phases of these elements, in the same method. Most of those were relaxed by a learned potential and then loosely by DFT, which in a few left the potential's cell as it was.", "In our tests the cohesive energies of 22 transition metals missed by 0.4 eV per atom on average, and a compound carries its elements' errors in proportion.", "The states at the Fermi level are averaged over about 0.1 eV.", "A label such as La1 counts that element's sites, in the structure's order.", "The formation energy is relative to double hcp La, hcp Ru and fcc Pt.", "Our list of phases has no other structure of this formula, so none was compared."], "caution": "Some of these results are doubtful; see the notes after them.", "structure": {"cell": {"a": 8.694, "b": 15.562, "c": 7.13, "beta": 127.06}, "sites": [["La", "8f", 0.2209, 0.199, 0.2265], ["La", "8f", 0.2492, 0.0497, 0.7418], ["Ru", "4e", 0, 0.0935, 0.25], ["Pt", "4e", 0, 0.5861, 0.25]], "relaxed_in": "r²SCAN", "before_relaxation": {"source": "a calculated one from the Alexandria database", "space_group": "C2/c", "cell": {"a": 8.656, "b": 15.622, "c": 7.137, "beta": 126.69}, "sites": [["La", "8f", 0.2202, 0.1979, 0.2251], ["La", "8f", 0.2485, 0.0515, 0.7424], ["Ru", "4e", 0, 0.0875, 0.25], ["Pt", "4e", 0, 0.5851, 0.25]]}}, "values": {"formation_energy_eV_per_atom": -0.578, "energy_above_hull_meV_per_atom": 41, "cohesive_energy_eV_per_atom": 5.19, "band_gap_eV": 0.0, "states_at_fermi_level_per_eV_per_atom": 0.93, "unenhanced_sommerfeld_coefficient_mJ_per_K2_per_mol_of_atoms": 2.2, "density_g_per_cm3": 7.35, "volume_Å3_per_atom": 32.08, "magnetic_order": "none", "formation_energy_with_spin_orbit_eV_per_atom": -0.565, "band_gap_with_spin_orbit_eV": 0.0, "states_at_fermi_level_with_spin_orbit_per_eV_per_atom": 0.93, "dimensions_of_bonding": 3, "is_polar": false, "nearest_neighbours_Å": {"La–Ru": 2.61, "La–Pt": 2.92}, "neighbours": {"La1": "1 Ru at 2.61 Å, 1 Pt at 2.92 Å (Ru–La–Pt 104°) and 8 La at 3.87 to 4.10 Å", "La2": "2 Ru at 2.88 and 3.13 Å, 2 Pt at 2.95 and 3.01 Å and 6 La at 3.87 to 3.95 Å", "Ru": "6 La (2 at 2.61, 2 at 2.88 and 2 at 3.13 Å) [octahedron, uneven bonds, angles 80 to 102°]", "Pt": "6 La (2 at 2.92, 2 at 2.95 and 2 at 3.01 Å) [octahedron, angles 81 to 106°]"}, "lowest_mixture_of_other_formulas": [{"formula": "La2Ru", "space_group": "Pnma", "share_of_atoms": 0.4, "formation_energy_eV_per_atom": -0.319, "structure_is_from": "OQMD"}, {"formula": "La7Pt3", "space_group": "P6_3mc", "share_of_atoms": 0.333, "formation_energy_eV_per_atom": -0.844, "structure_is_from": "the Materials Project"}, {"formula": "La5RuPt2", "space_group": "Pnma", "share_of_atoms": 0.267, "formation_energy_eV_per_atom": -0.788, "structure_is_by_analogy": true}], "energy_above_that_mixture_meV_per_atom": 41, "lower_form_from_a_second_start": {"space_group": "Fddd", "origin_choice": 2, "cell": {"a": 9.069, "b": 11.377, "c": 14.233}, "sites": [["La", "32h", 0.0935, 0.3495, 0.5014], ["Ru", "8a", 0.125, 0.125, 0.125], ["Pt", "8b", 0.125, 0.125, 0.625]]}}, "notes_on_the_results": {"notes": ["Started from a learned potential's guess instead, DFT relaxes the crystal into another form, with space group Fddd and 30.59 Å³ per atom, which is 20 meV per atom lower, and which the energy above the hull doesn't count.", "Neighbours in that form: La has 2 Ru at 2.69 and 3.61 Å, 2 Pt at 3.11 and 3.14 Å and 7 La at 3.56 to 4.01 Å. Ru has 8 La (4 at 2.69 and 4 at 3.61 Å). Pt has 8 La (4 at 3.11 and 4 at 3.14 Å) [cube].", "The other values and the later notes are of the crystal, and not of that form.", "No lower state came from starting with parallel or opposed spins. The first, coarse run had moments, which died in the relaxation."]}, "run_times": {"relaxation_and_ground_state": ["The learned potential PET-MAD, first guess at the structure, which DFT may not use (12 atoms): 8 s on 4 vCPUs (AMD EPYC).", "Our DFT code, r²SCAN single point, 4 runs (12 atoms): from 27 s (90 k-points, light settings) to 55 s (36 k-points, spin-polarised) on 4 vCPUs, summing to 2.4 min.", "Our DFT code, r²SCAN single point, 20 runs (12 atoms): from 8 s to 58 s (both of those: 90 k-points, spin-polarised, light settings) on 16 vCPUs, summing to 10 min.", "Our DFT code, r²SCAN relaxation, 5 runs (12 atoms): from 48 s (288 k-points, 4 steps) to 91 s (120 k-points, spin-polarised, 4 steps) on 16 vCPUs (Intel Xeon), summing to 5.4 min.", "Our DFT code, r²SCAN single point with band energies (12 atoms, 128 k-points, bands at 173 k-points): 66 s on 16 vCPUs (Intel Xeon).", "Our DFT code, r²SCAN single point with density of states (12 atoms, 48 k-points, 384-point k-mesh for the density of states): 10 s on 16 vCPUs (AMD EPYC).", "Our DFT code, r²SCAN+SOC single point with density of states (12 atoms, 48 k-points, 384-point k-mesh for the density of states): 2.5 min on 16 vCPUs (Intel Xeon).", "Together these used 5.3 vCPU-hours."]}}